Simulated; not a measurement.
{"formula": "Cs2GaH5", "space_group": "I4mm", "property": "band gap", "method": {"name": "HSE06, without phonons or spin–orbit coupling, but for the values that name the coupling", "program": "dft", "known_error": "In our tests on 150 semiconductors to which it gave 1 to 4 eV, HSE06 missed the measured gap by 0.3 eV on average, and was up to about 1 eV too narrow in ionic ones."}, "notes": ["Coordinates of k are in the reciprocal axes of the conventional cell."], "values": {"band_gap_eV": 2.74, "gap_type": "direct", "valence_top_at": "zone-boundary point k = (0, 0, 1)", "conduction_bottom_at": "zone-boundary point k = (0, 0, 1)", "least_direct_gap_eV": 2.74, "band_gap_with_spin_orbit_eV": 2.74}, "structure": {"cell": {"a": 6.433, "c": 8.155}, "sites": [["Cs", "4b", 0, 0.5, 0], ["Ga", "2a", 0, 0, 0.2176], ["H", "2a", 0, 0, 0.0203], ["H", "8c", 0.185, 0.185, 0.263]], "relaxed_in": "r²SCAN", "starting_structure": "a calculated one from the Alexandria database"}, "ground_state": {"method": "r²SCAN", "program": "dft", "energy_above_hull_meV_per_atom": 51, "band_gap_eV": 2.13, "magnetic_order": "none"}, "notes_on_the_results": {"notes": ["Spin–orbit coupling doesn't change the gap in r²SCAN on this structure, and so is taken not to change HSE06's."]}, "run_times": {"this_property": ["HSE06 single point with band energies (8 atoms, 75 k-points, bands at 3 k-points): 10 s on 16 vCPUs (Intel Xeon).", "r²SCAN+SOC single point with band energies (8 atoms, 75 k-points, with a search for the band edges over many further k-points): 15 s on 16 vCPUs (Intel Xeon).", "Together these used 6.7 vCPU-minutes.", "Of these, the runs added for a study of the band edges with spin–orbit coupling (methods run: r²SCAN+SOC) used 4.0 vCPU-minutes.", "A calculation may also rest on runs that weren't added for it."]}}